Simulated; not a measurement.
{"formula": "LiBr", "space_group": "Fm-3m", "property": "the optical frequencies, with the atoms that move in each", "method": {"name": "lattice dynamics at Γ, starting from the crystal as relaxed in BEEF-vdW", "program": "VASP 6.6.1", "run_in": "BEEF-vdW", "as_run": ["VASP calculated the vibrations at Γ from displacements in BEEF-vdW, for the relaxed crystal."], "in_general": "The harmonic frequencies at the zone centre of the primitive cell are calculated in the ground state's own method and magnetic order, for a metal or an insulator. They leave out the longitudinal shift, anharmonicity and the rest of the zone, so they can't show that a crystal is stable. Against 15 or more crystals' measurements, r²SCAN's and HSE06's highest frequency was typically 2 or 3% off, more if soft. Our DFT code gives the force constants, or VASP the forces on displaced atoms, from which our own scripts take them. The scripts impose the crystal's symmetry and the acoustic sum rule, and find the modes."}, "notes": ["VASP calculated the vibrations at Γ from displacements in BEEF-vdW, for the relaxed crystal."], "structure": {"cell": {"a": 5.514}, "sites": [["Li", "4a", 0, 0, 0], ["Br", "4b", 0.5, 0.5, 0.5]], "relaxed_in": "BEEF-vdW", "starting_structure": "a measured one from the Crystallography Open Database"}, "values": {"lowest_optical_vibration_at_Γ_in_cm⁻¹": 141, "highest_vibration_at_Γ_without_the_longitudinal_shift_in_cm⁻¹": 141}, "notes_on_the_results": {"notes": ["Optical vibrations at Γ in cm⁻¹: 141 (×3). Its kinetic energy is 92% Li. In a polar crystal these are the transverse frequencies.", "Each element's frequency in cm⁻¹, if one of its atoms moved in every primitive cell, all in step, with the other atoms held, as a root mean square over sites and directions: Li 135 and Br 40. That leaves out the forces between an atom and its own copies, the nearest 3.9 Å away, so an atom that moved alone could be far faster. The root mean square of all the frequencies at Γ, with the three acoustic ones as zero, is 99 cm⁻¹."]}, "run_times": {"this_calculation": ["VASP, BEEF-vdW forces in one displaced cell for Γ phonons, 2 runs (2 atoms, 6×6×6 k-mesh): 13 to 27 s each on 16 vCPUs (AMD EPYC)."]}}